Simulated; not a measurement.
{"formula": "NbNi3", "space_group": "Pmmn", "property": "relaxed structure and ground state", "method": {"name": "AM05", "program": "VASP 6.6.1", "in_general": "The crystal is relaxed with density functional theory in VASP, a plane-wave PAW code, using AM05, a GGA functional, with spin. DFT starts from a learned potential's guess (PET-MAD or PET-OMat) where that lies near the starting structure, and from the starting structure too where the guess goes far. A few collinear magnetic orders are tried wherever a moment survives, and the relaxation keeps the starting symmetry unless such an order lowers it. All this is at 0 K, for perfectly ordered crystals, without zero-point energy, spin–orbit coupling, a Hubbard U or long-range dispersion forces. VASP gives the energies, forces and stresses, and our own optimiser moves the atoms and the cell, with the stress corrected for the finite cutoff."}, "structure": {"origin_choice": 2, "cell": {"a": 4.191, "b": 5.042, "c": 4.491}, "sites": [["Nb", "2a", 0.25, 0.25, 0.1513], ["Ni", "2b", 0.25, 0.75, 0.1829], ["Ni", "4e", 0.25, 0.0009, 0.6589]], "relaxed_in": "AM05", "starting_structure": "a measured one from the Crystallography Open Database", "before_relaxation": {"space_group": "Pmmn", "origin_choice": 2, "cell": {"a": 4.25, "b": 5.11, "c": 4.54}, "sites": [["Nb", "2a", 0.25, 0.25, 0.167], ["Ni", "2b", 0.25, 0.75, 0.167], ["Ni", "4e", 0.25, 0, 0.667]]}}, "values": {"volume_Å3_per_atom": 11.86, "density_g_per_cm3": 9.41, "formation_energy_eV_per_atom": -0.331, "band_gap_eV": 0.0, "magnetic_order": "none"}, "measured": ["Measured at an unlisted temperature: a = 4.250 Å, b = 5.110 Å and c = 4.540 Å (Zhurnal Neorganicheskoi Khimii 3, 1626, 1958; COD 1522733). The relaxed volume is 3.8% smaller. In the measured cell, the relaxed fractional coordinates put every atom within 0.08 Å of its measured place."], "notes_on_the_results": {"notes": ["Relaxed NbNi₃: space group Pmmn, 8 atoms in the primitive cell, 11.86 Å³ per atom, 9.41 g/cm³", "Neighbours: Nb has 12 Ni at 2.53 to 2.60 Å [anticuboctahedron]. Ni1 has 8 Ni (2 at 2.48, 4 at 2.54 and 2 at 2.67 Å) and 4 Nb (2 at 2.53 and 2 at 2.58 Å) [anticuboctahedron]. Ni2 has 8 Ni at 2.48 to 2.67 Å and 4 Nb (1 at 2.54, 2 at 2.59 and 1 at 2.60 Å) [anticuboctahedron]. The shortest Nb–Nb distance is 3.55 Å.", "Formation energy: −0.331 eV per atom, from bcc Nb (space group Im-3m) and ferromagnetic fcc Ni (space group Fm-3m).", "Magnetism: no moments. No lower state came from starting with parallel spins.", "Band gap (AM05): none, so it is a metal. The density of states at the Fermi level, averaged over about 0.1 eV, is 0.65 per eV per atom."]}, "run_times": {"this_calculation": ["VASP, AM05 single point, 4 runs (8 atoms): from 49 s (48 k-points, spin-polarised, light settings) to 1.8 min (490 k-points) on 16 vCPUs, summing to 5.5 min.", "The learned potential PET-OMat, finite-difference Hessian to precondition DFT's relaxation, 2 runs (8 atoms): 8 s each on 4 vCPUs (Intel Xeon).", "VASP, AM05 relaxation, 2 runs (8 atoms): 3.4 min (200 k-points, 4 steps) and 4.4 min (490 k-points, 3 steps) on 16 vCPUs (AMD EPYC).", "VASP, AM05 single point with band energies (8 atoms, 490 k-points, bands at 230 k-points): 3.7 min on 16 vCPUs (AMD EPYC).", "Together these used 4.5 vCPU-hours."]}}